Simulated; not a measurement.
{"defect": "a dangling bond on Si, backed by two O and one Si", "passivant": "B in place of the Si", "place": "0.9 Å into the amorphous SiO₂ from interface 1, Si(001) under SiO₂", "stack": "SiO₂ on Si(001) (model 2)", "series": ["one dangling bond's passivants (at H134, a dangling bond on Si, backed by two O and one Si) in a stack of SiO₂ on Si(001) (model 2), by the passivant", "B in place of the Si on the dangling bonds in a stack of SiO₂ on Si(001) (model 2)"], "model": "The clean cell has 257 atoms and is 12.2 × 12.2 Å in the plane. It repeats 18 Å of Si and 12 Å of amorphous SiO₂, with no vacuum. In the plane the Si has r²SCAN's lattice constant (a = 5.444 Å). The film is one small, fully bonded network of about 2.2 g/cm³, which stands in for the glass. The channel's atoms with one, two and three bonds to O number 5, 4 and 3 at interface 1, and 3, 4 and 5 at interface 2. The cell is one of 48 networks that were annealed by switching bonds under a model of springs, with six H atoms on chosen sorts of site. The learned potential PET-MAD relaxed the lowest, and r²SCAN chose among eight for a low energy, a clean gap, a small field in the channel and a usual density. The cell was aged until 47 anneals and pushes with PET-MAD proposed nothing that r²SCAN put 0.01 eV lower. r²SCAN then relaxed its atoms and its period. A real interface has many local structures, and this is only one.", "method": "Plane-wave PAW DFT in our DFT code, with waves that fade out about a cutoff of 510 eV and end at 561, the one k-point (¼, ¼, ¼) and 0.01 eV of Gaussian smearing. The meta-GGA r²SCAN and the screened hybrid HSE06 each relaxed all the atoms, at a fixed lattice. The learned potential PET-MAD, which knows no charge, relaxed 11 starts of the bare defect and 15 with the passivant, and proposed their forms. Rough neutral single points, and then the relaxed states' orbitals, suggested which charges could be stable with the Fermi level between about -1.6 and 2.7 eV on HSE06's scale below. No charge past ±4 was tried, nor past ±2 in a cell that differs from the clean one only by an O atom or an added H. r²SCAN relaxed the likeliest forms, and any that were built by rule, with the charge +1, 0 or −1 when bare and 0 or −2 with the passivant. HSE06 relaxed the lowest of them, and further starts. Each charge's lowest state was then solved again with a free spin and a search for lower electronic states. A charge counts only if it stays at the defect, and its periodic images are removed by this study's own solution of Komsa and Pasquarello's model for layered dielectrics. The single points are only of the charges that HSE06 holds. So small a cell can't show a shallow level. A layer's band edges are calculated apart, in the same functional on a k-mesh, and lined up by the potential at its inner atoms. They are the bulk material's, and lack a thin layer's confinement, though a monolayer's are those of the lone sheet. A crystal's have r²SCAN's shift from spin–orbit coupling, which nothing else has, and a glass's lie in the tails of its bands. No energy has vibrations or temperature.", "known_errors": "Against 10 measured activation energies of H₂'s reaction with dangling bonds and of the H's loss, with zero-point terms, HSE06 was 0.35 eV off on average (16% of their size). That missed our marks, but beat predicting no change between like cases. The others' mean misses were: HISS 0.36 eV (17%), r²SCAN 0.39 eV (18%). At the Si and Ge of a channel, its barriers counted from H₂ in the gas were on average 0.33 eV too low (21%), and its energies to free an H atom 0.48 eV too high (18%). Some of the measured barriers count from H₂ dissolved in the oxide, which could move that first error by 0.1 eV (6%) either way. Those are all in Si, SiGe, SiC or SiO₂, and no other material's, passivant's or step's energy was checked. r²SCAN's anharmonic X–H stretches were on average 2.6% from 12 measured ones, some of them on free surfaces. That failed our check, as it did no better between like cases than predicting no change. Against 10 measured levels of dangling bonds at Si and SiC under SiO₂, HSE06 was 0.58 eV off on average (28% of the gap). That failed our check, as it did no better between like cases than predicting no change. On Si its +1/0 levels were on average 0.31 eV too low (28%), and its 0/−1 levels 0.13 eV too high (12%). On SiC those of a C adatom over a second-layer C, which may not be the measured centre, were 2.01 eV too high (62%). Against 46 measured levels of main-group defects in bulk crystals, placed in the middle of such stacks' channels, HSE06 gave a value for 43, and was 0.13 eV off on average (7% of the gap). That missed our marks, but beat predicting no change between like cases. Against 24 measured levels of transition metals placed likewise, HSE06 was 0.18 eV off on average (13% of the gap). That passed our check. Against 9 measured levels in insulators, which are less surely assigned, HSE06 gave a value for 7, and was 0.54 eV off on average (8% of the insulator's calculated gap), mostly too low. That missed our marks, but beat predicting no change between like cases. Against 36 measured valence offsets at insulators, HSE06 was 0.73 eV off on average (36% of their size), mostly too low. That missed our marks, but beat predicting no change between like cases. HSE06's isotropic hyperfine couplings were a median of 22% from 9 measured ones. That missed our marks, but beat predicting no change between like cases. This stack's HSE06 barrier for holes from Si into amorphous SiO₂, as a mean over its interfaces, is 0.73 eV (16%) under the median of 4 laboratories' measurements. This stack's HSE06 barrier for electrons from the valence edge of Si into amorphous SiO₂, as a mean over its interfaces, is 0.51 eV (12%) under the median of 2 laboratories' measurements. A 4×4 k-mesh moved r²SCAN's formation energies of seven defects by up to 0.03 eV (about 1%) in a stack on Si that is 12 Å wide, and a Si vacancy's by 0.18 eV (about 5%) in one of 11 Å. The search for forms had one round unless the method says two, and it can miss a lower one, above all in a glass. After one round, a harder search put some charge over 0.1 eV lower in r²SCAN in 18 of 70 random defects, by 0.55 eV on average (19% of those formation energies) and up to 1.3. After two, a third round did so in 8 of 50 others, by 0.47 eV on average (23% of those formation energies) and up to 1.0. A state with fewer than two unpaired electrons had our DFT code's light search for lower electronic states, and its standard one lowered none of 180 such states. In 139 defects, VASP's r²SCAN levels on the same structures differed by 0.02 eV on average (0.8% of the first layer's HSE06 gap). In 73 cases drawn at random, a wider search from another seed found a passivated form over 0.1 eV lower in r²SCAN for 21, by up to 3.44 eV (74% of its binding energy). In 69 cases, VASP's r²SCAN binding energy on the same structures differed by 0.03 eV on average (0.5%).", "notes": ["Where a charge has rebonded, that goes into its binding and reaction energies too.", "Bare: In HSE06's charge +1 every held start rebonded, so that the defect left the site at which it was made, or spread into the glass. A level to a charge that stayed includes that rearrangement, which needn't be undone when the carrier returns.", "Bare: In r²SCAN charge 0 lies 1.61 eV lower, by its relaxation alone, once the defect has moved to a site nearby, which isn't counted here.", "Bare: In r²SCAN charge −1 lies 1.92 eV lower, by its relaxation alone, once the defect has moved to a site nearby, which isn't counted here.", "Bare: The defect may have further levels in its own layer's wider gap, since a charge whose orbital lies in the bands of Si can't be kept on it here.", "Bare: At a level outside the gap of Si, one of the two charges would in time give its carrier to those bands. It stays at the defect here, since this thin cell's gap is wider or its own atoms hold it.", "With the passivant: Other charges were tried only in r²SCAN, which gave none that HSE06 took up. This cell can't show a shallow level.", "With the passivant: The defect may have further levels in its own layer's wider gap, since a charge whose orbital lies in the bands of Si can't be kept on it here."], "conventions": "Edges, levels and orbitals count from each functional's own valence edge of Si, where that layer comes nearest to the bare defect. A built-in field makes that edge vary with depth, which moves any energy that changes the charge. A binding energy is what it takes to remove the passivant, and a reaction energy is negative where passivation gives energy off. A solid element has its r²SCAN structure, a dense k-mesh, and no spin unless it's Cr, Mn, Fe, Co or Ni. An energy at an edge or at mid-gap has the Fermi level there in Si, and each defect in its lowest held charge. Atoms keep their numbers in the clean stack, added ones follow those, and z runs across the layers. Each near atom is at its periodic image nearest the defect, so a bond may cross the cell's edge. An IAO charge is an atom's charge in our DFT code's intrinsic atomic orbitals.", "band_edges_eV": {"HSE06": {"Si": {"valence": 0.0, "conduction": 1.13}, "amorphous SiO₂": {"valence": -3.77, "conduction": 3.71}}, "HISS": {"Si": {"valence": 0.0, "conduction": 1.41}, "amorphous SiO₂": {"valence": -4.25, "conduction": 4.29}}, "TASK": {"Si": {"valence": 0.0, "conduction": 1.0}, "amorphous SiO₂": {"valence": -3.49, "conduction": 5.01}}, "r²SCAN": {"Si": {"valence": 0.0, "conduction": 0.76}, "amorphous SiO₂": {"valence": -3.16, "conduction": 3.2}}, "G₀W₀ from HSE06, in the bulk crystal, on HSE06's scale, with no like correction to the defect's levels": {"known_error": "G₀W₀'s edges aren't shown to be better than the hybrids'. It has no vertex terms or vibrations, its gap of Si is 1.41 eV, or 26% over the 1.12 measured at room temperature, and a start from r²SCAN made seven crystals' gaps 6 to 15% narrower.", "Si": {"valence": -0.55, "conduction": 0.86}}}, "reaction_energy_at_mid-gap_eV": {"exchanging atoms with α-rhombohedral B and Si": {"HSE06": 0.44, "HISS": 0.58, "r²SCAN": 0.52}}, "effect on the gap of Si": {"bare, it has the charge +1 across the gap, as a fixed charge or an ionised donor; with the passivant, it is neutral across the gap": ["HSE06", "HISS", "r²SCAN"]}, "lowest_held_charges_as_the_Fermi_level_rises_through_that_gap": {"bare": {"HSE06": ["+1"], "HISS": ["+1"], "TASK": ["+1"], "r²SCAN": ["+1"]}, "passivated": {"HSE06": ["0"], "HISS": ["0"], "r²SCAN": ["0"]}}, "charge_transition_levels_eV": {"bare": {"+1/0, which are never the lowest together in HSE06": {"HSE06": 1.75, "HISS": 1.96, "TASK": 1.69, "r²SCAN": 1.53}, "+1/−1": {"HSE06": 1.53, "HISS": 1.82, "TASK": 1.45, "r²SCAN": 1.29}, "0/−1, which are never the lowest together in HSE06": {"HSE06": 1.31, "HISS": 1.68, "TASK": 1.21, "r²SCAN": 1.05}}, "passivated": "No deep level was found."}, "agreement_of_the_functionals": {"all_give_the_reaction_with_the_elements_one_sign": true, "all_give_one_effect_on_the_gap": true}, "bare_at_mid-gap_in_HSE06": [{"charge": "+1", "net_spin_moment_mu_B": 0, "atoms": [{"atom": "Si133", "bonds_angstrom": {"O234": 1.628, "O215": 1.642, "O256": 1.655, "Si126": 2.421}, "bond_angles_degrees": [105.8, 108.0, 109.0, 109.1, 112.2, 112.7], "iao_charge": 1.48, "iao_charge_in_the_clean_stack": 1.17}, {"atom": "Si120", "bonds_angstrom": {"Si109": 2.289, "Si107": 2.32, "Si5": 2.333}, "bond_angles_degrees": [105.5, 121.0, 124.6], "iao_charge": 0.16, "iao_charge_in_the_clean_stack": 0.48}, {"atom": "O256", "bonds_angstrom": {"Si133": 1.655, "Si115": 1.688}, "bond_angles_degrees": [136.8], "iao_charge": -0.89, "iao_charge_in_the_clean_stack": -0.87}], "new_bonds_angstrom": {"Si133–O256": 1.66}, "broken_bonds_angstrom": {"Si120–O256": 3.2}, "largest_move_of_a_host_atom_angstrom": {"within 5 Å": 1.17, "beyond": 0.24}, "localised_orbitals": [{"eV": 0.29, "spin": "both", "filling": 0.0, "share_on_the_near_atoms": 0.5, "largest_shares": {"Si120": 0.41}}], "included_correction_for_periodic_images_eV": 0.01}], "passivated_in_HSE06": [{"charge": "0", "net_spin_moment_mu_B": 0, "atoms": [{"atom": "B258", "bonds_angstrom": {"O215": 1.364, "O234": 1.365, "Si126": 2.176}, "bond_angles_degrees": [117.4, 119.6, 122.6], "iao_charge": 0.43}], "new_bonds_angstrom": {"Si126–B258": 2.18, "O215–B258": 1.36, "O234–B258": 1.36}, "largest_move_of_a_host_atom_angstrom": {"within 5 Å": 0.5, "beyond": 0.12}, "included_correction_for_periodic_images_eV": 0.0, "near_atoms_angstrom": {"B258": [0.0, 0.0, 0.0], "O215": [1.25, -0.12, 0.54], "O234": [-1.02, -0.77, 0.49], "Si126": [-0.51, 1.54, -1.45], "Si153": [2.81, 0.35, 0.5], "Si9": [-1.82, -1.76, 1.52], "O256": [0.57, -1.68, -2.68], "O211": [2.87, 1.83, -0.1], "Si146": [-1.25, 3.24, -0.04], "O244": [-0.21, 3.31, 1.21], "O246": [-0.89, -2.22, 2.78], "O226": [3.68, -0.59, -0.44], "O243": [-3.21, -1.01, 1.91], "O179": [-2.23, -3.17, 0.84], "Si116": [-2.4, 1.23, -2.93], "Si115": [-0.94, -2.12, -3.31], "Si120": [2.1, -1.22, -3.27]}}], "charges_tried_and_not_held_with_the_passivant": {"r²SCAN": {"−2": "an electron lay in the stack's own empty states, wholly or in part"}}, "run_times": ["r²SCAN relaxation in our DFT code, 9 runs (256 to 257 atoms): 65 to 170 s each on 16 vCPUs (AMD EPYC).", "search of the defect's forms with the learned potential PET-MAD, 2 runs (256 atoms): 336 to 354 s each on 16 vCPUs (AMD EPYC).", "r²SCAN single point with a search for lower states in our DFT code, 4 runs (256 to 257 atoms): 113 to 255 s each on 16 vCPUs (AMD EPYC).", "r²SCAN rough single points on the proposed forms in our DFT code, 4 runs (256 atoms): 18 to 116 s each on 16 vCPUs (AMD EPYC).", "r²SCAN relaxation in our DFT code (256 atoms): 20 s on one H200.", "HSE06 relaxation in our DFT code, 4 runs (256 to 257 atoms): 17 to 28 s each on one H200.", "HSE06 single point with a search for lower states in our DFT code, 3 runs (256 to 257 atoms): 31 to 37 s each on one H200.", "HSE06 single point with a search for lower states in our DFT code, 2 runs (256 atoms): 34 to 52 s each on one H100.", "HISS single point with a search for lower states in our DFT code, 2 runs (256 atoms): 49 to 71 s each on one H100.", "HISS single point with a search for lower states in our DFT code, 3 runs (256 to 257 atoms): 46 to 67 s each on one H200.", "TASK single point with a search for lower states in our DFT code, 4 runs (256 to 257 atoms): 122 to 213 s each on 16 vCPUs (AMD EPYC).", "r²SCAN relaxation in our DFT code, 4 runs (256 atoms): 13 to 14 s each on one H100.", "r²SCAN single point with a search for lower states in our DFT code (256 atoms): 12 s on one H100.", "HSE06 relaxation in our DFT code (256 atoms): 16 s on one H100."]}